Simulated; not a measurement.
{"formula": "V2MnB2", "space_group": "Immm", "property": "relaxed structure and formation energy", "method": {"name": "r²SCAN", "program": "dft", "known_error": "On magnetic metals in our tests, it missed measured formation enthalpies by 0.08 eV per atom and volumes by 2% on average. Its competing phases and elements may have used any of our builds. Put on one zero, their energies agreed within 0.13 meV per atom in nine of ten, but about one magnetic run in fifty ended in another state."}, "notes": ["A learned potential took the relaxation's first steps, and DFT finished it. No distortion of lower symmetry was looked for, except any that an order of spins or orbitals brings, so the crystal may be unstable against one.", "The hull is built from a list of measured and predicted phases of these elements, in the same method. Most of those were relaxed by a learned potential and then loosely by DFT, which in a few left the potential's cell as it was.", "In our tests the cohesive energies of 22 transition metals missed by 0.4 eV per atom on average, and a compound carries its elements' errors in proportion.", "The states at the Fermi level are averaged over about 0.1 eV.", "The formation energy is relative to bcc V, antiferromagnetic δ-Mn (lower in r²SCAN than its usual form) and α-rhombohedral B.", "r²SCAN can give a metal moments that are too large, or that the real one lacks, and can choose the wrong order."], "values": {"formation_energy_eV_per_atom": -0.616, "energy_above_hull_meV_per_atom": 118, "cohesive_energy_eV_per_atom": 5.61, "band_gap_eV": 0.0, "states_at_fermi_level_per_eV_per_atom": 0.51, "unenhanced_sommerfeld_coefficient_mJ_per_K2_per_mol_of_atoms": 1.2, "density_g_per_cm3": 6.2, "volume_Å3_per_atom": 9.55, "magnetic_order": "antiferromagnetic", "kind_of_order_is_decided_in_this_method": true, "net_moment_μB_per_formula_unit": 0.0, "dimensions_of_bonding": 3, "is_polar": false, "nearest_neighbours_Å": {"B–B": 1.74, "Mn–B": 2.1, "V–B": 2.27}, "neighbours": {"V": "6 B (4 at 2.27 and 2 at 2.42 Å), 4 Mn (2 at 2.50 and 2 at 2.69 Å) and 7 V (4 at 2.81, 1 at 2.83 and 2 at 3.09 Å)", "Mn": "4 B at 2.10 Å and 8 V (4 at 2.50 and 4 at 2.69 Å)", "B": "1 B at 1.74 Å, 2 Mn at 2.10 Å and 6 V (4 at 2.27 and 2 at 2.42 Å)"}, "shortest_distances_of_other_pairs_Å": {"Mn–Mn": 3.09}, "lowest_mixture_of_other_formulas": [{"formula": "VB", "space_group": "Cmcm", "share_of_atoms": 0.8, "formation_energy_eV_per_atom": -0.917, "structure_is_from": "the Materials Project"}, {"formula": "Mn", "share_of_atoms": 0.2}], "energy_above_that_mixture_meV_per_atom": 118}, "structure": {"cell": {"a": 3.086, "b": 4.574, "c": 6.766}, "sites": [["V", "4i", 0, 0, 0.2907], ["Mn", "2b", 0, 0.5, 0.5], ["B", "4g", 0, 0.3099, 0]], "relaxed_in": "r²SCAN", "before_relaxation": {"source": "a guess, made by putting other elements into a known structure and scaling its cell", "space_group": "Immm", "cell": {"a": 3.097, "b": 4.457, "c": 6.941}, "sites": [["V", "4i", 0, 0, 0.2926], ["Mn", "2b", 0, 0.5, 0.5], ["B", "4g", 0, 0.2967, 0]]}}, "notes_on_the_results": {"notes": ["Another structure of this formula, one from Alexandria in space group P4/mbm, lies 71 meV per atom below the crystal. That structure has a formation energy of −0.687 eV per atom and 9.2 Å³ per atom, and is listed with 10 atoms in its primitive cell. On its own mesh of k-points, that structure's gap is zero in r²SCAN."]}, "run_times": {"relaxation_and_ground_state": ["The learned potential PET-OMat, first guess at the structure, which DFT may not use (5 atoms): 10 s on 4 vCPUs (Intel Xeon).", "r²SCAN single point, 7 runs: from 5 s (5 atoms, 864 k-points, light settings) to 21 s (5 atoms, 1,944 k-points, spin-polarised) on 4 vCPUs (AMD EPYC), summing to 78 s.", "r²SCAN single point, 10 runs (spin-polarised): from 6 s (10 atoms, 384 k-points, light settings) to 17 s (10 atoms, 972 k-points) on 16 vCPUs (AMD EPYC), summing to 2.0 min.", "r²SCAN relaxation, 4 runs (spin-polarised): from 8 s (5 atoms, 864 k-points, 7 steps) to 17 s (10 atoms, 336 k-points, 9 steps) on 16 vCPUs (AMD EPYC), summing to 55 s.", "r²SCAN single point (5 atoms, 768 k-points, spin-polarised, light settings): 18 s on 4 vCPUs (AMD EPYC).", "r²SCAN single point with band energies (10 atoms, 936 k-points, bands at 382 k-points, spin-polarised): 15 s on 16 vCPUs (AMD EPYC).", "Together these used 57 vCPU-minutes."]}}